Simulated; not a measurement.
{"formula": "WS2", "space_group": "P6_3/mmc", "property": "a dopant's or impurity's charge states, levels and formation energy", "of": {"defect": "interstitial Mn"}, "series": ["Guests between the atoms in WS2 (P6_3/mmc)", "Mn between the atoms in different crystals"], "results": {"r²SCAN+rVV10": {"method": {"name": "r²SCAN+rVV10 supercell at one k-point, searched from several starting structures in PBEsol, with more supplied afterwards, corrected for its size, and set against HSE06's band edges, with the energies of the states that are stable or nearly so from a larger supercell of 114 atoms at four k-points", "program": "VASP 6.6.1 for the supercells and the alignment of the band edges, and our DFT code for the host's permittivities, gap in HSE06 and competing phases, with our own scripts for the search, the relaxations and the size correction", "known_error": "As it's run here, against 10 measured levels of interstitials (all in Si or Ge), this method was 0.08 eV off on average, or 7% of the gap (18% at worst), where guessing mid-gap is 27% off. Any that it didn't find in the gap (2) count as at its edge. That passed our mark. The tests of the method as it's run here weren't blind: the calculation, and our rules for which values count, were refined after results on those cases had been seen, though nothing was fitted to them. Formation energies were checked only for 8 interstitial 3d metals in Si, and were 0.43 eV (16%) from measured ones on average, and mostly too low.", "formation_energies": "They are VASP's, all shifted by under 0.01 eV, which is our DFT code's difference from it on single points at a charge of +2, each with its own elements. That is because VASP's PAW files here are lighter."}, "values": {"host_band_gap_in_HSE06_eV": 1.58, "stable_charges": [2, 1, 0, -1], "transition_levels": [{"charges": "+2/+1", "above_valence_band_eV": 0.93, "below_conduction_band_eV": 0.65}, {"charges": "+1/0", "above_valence_band_eV": 1.14, "below_conduction_band_eV": 0.44}, {"charges": "0/-1", "above_valence_band_eV": 1.41, "below_conduction_band_eV": 0.17}], "formation_energy_with_fermi_level_at_valence_band_top_eV": {"+2": 0.95, "+1": 1.87, "0": 3.02, "-1": 4.42, "-2": 6.38}, "formation_energy_with_fermi_level_in_mid_gap_eV": 2.53, "growth_for_these_energies": {"favours_the_defect": "most", "chemical_potentials_from_elements_at_0_K_eV": {"Mn": -0.96}, "in_equilibrium_with": ["elemental W", "solid MnS from the Materials Project"]}, "unpaired_electrons": {"+2": 5, "+1": 4, "0": 3, "-1": 2}, "capture_of_a_carrier": {"check_of_the_relaxation_energy": {"method": "r²SCAN+rVV10 in VASP, on its own structures, corrected for each cell's size", "in_the_first_supercell_at_one_k_point_eV": 0.04, "in_114_atoms_with_four_k_points_eV": 0.01}, "charge_before": 1, "captures": "hole", "zero_phonon_line_eV": 0.93, "relaxation_energy_eV": 0.04, "mean_phonon_energy_meV": null, "huang_rhys_factor": null, "classical_barrier_to_nonradiative_capture_eV": null, "emission_peak_if_radiative_eV": 0.89, "emission_width_at_300_K_eV": 0.1}}, "bader_charges": {"method": "Bader's partition of r²SCAN+rVV10's density in our DFT code, on VASP's structures and spins, in units of e. They are usually much smaller than formal charges.", "by_the_cell's_charge": {"+2": {"guest": 1.33, "nearest_neighbours": [{"element": "S", "count": 6, "mean_charge": -0.85, "in_the_perfect_crystal": -0.73}]}, "+1": {"guest": 1.17, "nearest_neighbours": [{"element": "S", "count": 6, "mean_charge": -0.85, "in_the_perfect_crystal": -0.73}]}, "0": {"guest": 0.88, "nearest_neighbours": [{"element": "W", "count": 1, "mean_charge": 1.33, "in_the_perfect_crystal": 1.46}, {"element": "S", "count": 4, "mean_charge": -0.86, "in_the_perfect_crystal": -0.73}]}, "−1": {"guest": 0.82, "nearest_neighbours": [{"element": "W", "count": 1, "mean_charge": 1.28, "in_the_perfect_crystal": 1.46}, {"element": "S", "count": 4, "mean_charge": -0.87, "in_the_perfect_crystal": -0.73}]}}}, "second_code": {"method": "Our DFT code repeated the stable states in r²SCAN+rVV10 as single points on VASP's structures and spins, with its own PAW files and its own energies of the elements. It then searched each for a lower electronic state, with the spin free and the atoms held. The structures, the band edges, any change in a larger supercell and any hydrogen-like estimate are taken from the first calculation, so those aren't checked.", "levels_above_valence_band": {"(+2/+1)": {"VASP_eV": 0.93, "dft_eV": 0.92, "difference_as_percent_of_the_gap": -0.4}, "(+1/0)": {"VASP_eV": 1.14, "dft_eV": 1.13, "difference_as_percent_of_the_gap": -0.9}, "(0/−1)": {"VASP_eV": 1.41, "dft_eV": 1.4, "difference_as_percent_of_the_gap": -0.3}}, "formation_energy_from_the_elements_in_mid_gap": {"VASP_eV": 1.57, "dft_eV": 1.57, "difference_as_percent": 0.0}, "search_by_charge": {"+2": "It found no state more than 0.05 eV lower.", "+1": "It found no state more than 0.05 eV lower.", "0": "It found no state more than 0.05 eV lower.", "−1": "It found no state more than 0.05 eV lower."}}}, "HSE06": {"method": {"name": "HSE06 supercell at one k-point, with the atoms relaxed from where r²SCAN+rVV10 left them after a search in PBEsol, and from the structures that were supplied afterwards, and corrected for its size, with r²SCAN+rVV10's changes of energy in a larger supercell of 114 atoms at four k-points", "program": "Our DFT code, after the semilocal runs in VASP 6.6.1, with our own scripts for the search, the relaxations and the size correction", "known_error": "As it's run here, against 9 measured levels of interstitials (all in Si or Ge), this method was 0.13 eV off on average, or 12% of the gap (28% at worst), where guessing mid-gap is 26% off. Any that it didn't find in the gap (2) count as at its edge. That missed our pass mark, since it lacked over a fifth of the levels. It gave no value for 1 more. The tests of the method as it's run here weren't blind: the calculation, and our rules for which values count, were refined after results on those cases had been seen, though nothing was fitted to them."}, "values": {"host_band_gap_eV": 1.59, "stable_charges": [2, 1, 0], "transition_levels": [{"charges": "+2/+1", "above_valence_band_eV": 1.0, "below_conduction_band_eV": 0.59, "doubt": "One of its states may have a widely spread carrier, so it is less sure"}, {"charges": "+1/0", "above_valence_band_eV": 1.56, "below_conduction_band_eV": 0.03, "doubt": "One of its states may have a widely spread carrier, so it is less sure"}]}}, "DD-RSH-CAM": {"method": {"name": "DD-RSH-CAM supercell at one k-point, with the atoms relaxed from where r²SCAN+rVV10 left them after a search in PBEsol, and from the structures that were supplied afterwards, and corrected for its size, with r²SCAN+rVV10's changes of energy in a larger supercell of 114 atoms at four k-points", "program": "Our DFT code, after the semilocal runs in VASP 6.6.1, with our own scripts for the search, the relaxations and the size correction", "known_error": "As it's run here, against 9 measured levels of interstitials (all in Si or Ge), this method was 0.23 eV off on average, or 20% of the gap (54% at worst), and mostly too high, where guessing mid-gap is 26% off. Any that it didn't find in the gap (2) count as at its edge. That missed our pass mark, since it lacked over a fifth of the levels. It gave no value for 1 more. The tests of the method as it's run here weren't blind: the calculation, and our rules for which values count, were refined after results on those cases had been seen, though nothing was fitted to them."}, "values": {"host_band_gap_eV": 1.62, "stable_charges": [2, 1, 0], "further_charges_may_be_stable": true, "transition_levels": [{"charges": "+2/+1", "above_valence_band_eV": 0.97, "below_conduction_band_eV": 0.65}, {"charges": "+1/0", "above_valence_band_eV": null, "below_conduction_band_eV": null}], "capture_of_a_carrier": {"charge_before": 1, "captures": "hole", "zero_phonon_line_eV": 0.97, "relaxation_energy_eV": 0.01, "mean_phonon_energy_meV": null, "huang_rhys_factor": null, "classical_barrier_to_nonradiative_capture_eV": null, "emission_peak_if_radiative_eV": 0.96, "emission_width_at_300_K_eV": 0.06}}}}, "agreement": "The functionals r²SCAN+rVV10, HSE06 and DD-RSH-CAM agree that this defect can turn positive (a donor level), but not on whether it can also turn negative (an acceptor level): in r²SCAN+rVV10 it is stable at a charge of +2, +1, 0 and −1; in HSE06 and DD-RSH-CAM at +2, +1 and 0. A level counts here however deep it is, and needn't dope the crystal. Further charges may be stable in DD-RSH-CAM. Of the levels that can be compared, (+1/0) differs most: r²SCAN+rVV10 and HSE06 put it 72% and 98% of the way up their gaps, and differ by 26% of the gap. Levels that aren't settled in DD-RSH-CAM are left out of this comparison, and may differ more. These results aren't independent: they share the structures that were supplied, the hybrids otherwise start from r²SCAN+rVV10's structures and spins, or from each other's, and try no other charge, and r²SCAN+rVV10 takes HSE06's band edges. At a charge of +1 their spins differ, with a net moment of 4 μB in r²SCAN+rVV10, 6 μB in HSE06 and 6 μB in DD-RSH-CAM.", "formation_energy_from_the_elements_in_mid_gap": {"about": "The guest comes from its element at 0 K, and any atom that it replaces returns to its own, so no compound limits their chemical potentials. The Fermi level is in the middle of HSE06's gap, and each method has its own lowest charge there. The elements have r²SCAN's structures and magnetic orders in each method, but for weak moments and moves worth under 0.05 eV, and any change that r²SCAN found in a larger supercell is added in each. Unless it's noted otherwise, the r²SCAN and rev-vdW-DF2 values are VASP's, shifted by our DFT code's difference from it on single points in r²SCAN. The HSE06 value comes from the same code and supercells as its levels, with no dispersion forces. The rev-vdW-DF2 value comes from single points in VASP on r²SCAN's structures and spins, at each charge within 0.5 eV of the lowest in r²SCAN. HSE06's and rev-vdW-DF2's formation energies haven't been checked against measurements. The charge in mid-gap is +2 in r²SCAN+rVV10, +2 in HSE06, 0 in rev-vdW-DF2. HSE06's value rests on elemental Mn, and a hybrid is poorly suited to a magnetic metal.", "r²SCAN+rVV10": {"program": "VASP, shifted towards our DFT code", "charge": 2, "energy_eV": 1.57}, "HSE06": {"program": "our DFT code", "charge": 2, "energy_eV": 1.23, "by_charge_with_fermi_level_at_valence_band_top_eV": {"+2": -0.36, "+1": 0.64, "0": 2.2}}, "rev-vdW-DF2": {"program": "VASP, shifted towards our DFT code", "charge": 0, "energy_eV": 2.21}, "agreement": {"on_the_sign": "they agree", "spread_eV": 0.98, "spread_as_percent_of_the_mean_size": 59}}, "explaining_quantities": {"about": "These are for the first supercell, and the charges that came out stable, except those whose energy is only an estimate. Each functional relaxes from the last one's structure, and stops once it's predicted to gain under 8 meV more (16 in r²SCAN, after its first step), so distances may be a few hundredths of an Å off its own minimum, or still the last one's. One k-point can split bonds that should be equal, by as much as 6% for a soft centre in a narrow gap, and so a splitting of that size doesn't show a real distortion. A guest's move off its site may be false too. Orbitals are Kohn–Sham ones at the supercell's one k-point, which misses the band edges, and count from that functional's own valence-band top with no correction for the cell's charge, so they aren't transition levels. The nearest atoms needn't all be bonded.", "host_band_edges_on_r²SCAN+rVV10's_structure_with_the_mean_potentials_aligned": {"r²SCAN+rVV10": {"valence_band_top_eV": 0.0, "conduction_band_bottom_eV": 1.15}, "HSE06": {"valence_band_top_eV": -0.25, "conduction_band_bottom_eV": 1.33}}, "host_static_permittivity_in_r²SCAN_principal_values": [5.4, 13.3, 13.3], "r²SCAN+rVV10": {"moments_and_shares": "within VASP's atomic spheres", "by_charge": {"+2": {"no_atom_moved_in_this_functional": true, "nearest_atoms_Å": {"S": [2.44, 2.44, 2.45, 2.45, 2.46, 2.46]}, "largest_move_of_a_host_atom_Å": 0.06, "the_cell's_moment_μB": 5, "moment_on_the_guest_μB": 4.3, "highest_filled_orbital": {"eV": -0.37, "percent_on_the_guest": 0}, "lowest_empty_orbital": {"eV": 1.12, "percent_on_the_guest": 50}}, "+1": {"nearest_atoms_Å": {"S": [2.44, 2.44, 2.45, 2.45, 2.45, 2.46]}, "largest_move_of_a_host_atom_Å": 0.08, "the_cell's_moment_μB": 4, "moment_on_the_guest_μB": 3.97, "highest_filled_orbital": {"eV": 1.12, "percent_on_the_guest": 38}, "lowest_empty_orbital": {"eV": 1.25, "percent_on_the_guest": 7}}, "0": {"nearest_atoms_Å": {"S": [2.17, 2.18, 2.2, 2.27], "W": [2.64]}, "largest_move_of_a_host_atom_Å": 0.18, "the_cell's_moment_μB": 3, "moment_on_the_guest_μB": 3.06, "highest_filled_orbital": {"eV": 0.75, "percent_on_the_guest": 38}, "lowest_empty_orbital": {"eV": 1.25, "percent_on_the_guest": 22}}, "-1": {"nearest_atoms_Å": {"S": [2.18, 2.19, 2.19, 2.2], "W": [2.62]}, "largest_move_of_a_host_atom_Å": 0.13, "the_cell's_moment_μB": 2, "moment_on_the_guest_μB": 2.76, "highest_filled_orbital": {"eV": 0.96, "percent_on_the_guest": 32}, "lowest_empty_orbital": {"eV": 1.47, "percent_on_the_guest": 20}}}}, "HSE06": {"moments_and_shares": "Hirshfeld's and Voronoi's, in our DFT code", "by_charge": {"+2": {"nearest_atoms_Å": {"S": [2.47, 2.47, 2.47, 2.47, 2.49, 2.49]}, "largest_move_of_a_host_atom_Å": 0.08, "the_cell's_moment_μB": 5, "moment_on_the_guest_μB": 4.41, "highest_filled_orbital": {"eV": -0.42, "percent_on_the_guest": 0}, "lowest_empty_orbital": {"eV": 1.6, "percent_on_the_guest": 10}}, "+1": {"nearest_atoms_Å": {"S": [2.47, 2.47, 2.48, 2.48, 2.48, 2.48]}, "largest_move_of_a_host_atom_Å": 0.08, "the_cell's_moment_μB": 6, "moment_on_the_guest_μB": 4.52, "highest_filled_orbital": {"eV": 1.25, "percent_on_the_guest": 10}, "lowest_empty_orbital": {"eV": 1.78, "percent_on_the_guest": 7}}, "0": {"nearest_atoms_Å": {"S": [2.22, 2.23, 2.24, 2.33], "W": [2.67]}, "largest_move_of_a_host_atom_Å": 0.2, "the_cell's_moment_μB": 3, "moment_on_the_guest_μB": 3.58, "highest_filled_orbital": {"eV": 1.06, "percent_on_the_guest": 29}, "lowest_empty_orbital": {"eV": 1.82, "percent_on_the_guest": 9}}}}, "DD-RSH-CAM": {"moments_and_shares": "Hirshfeld's and Voronoi's, in our DFT code", "by_charge": {"+2": {"nearest_atoms_Å": {"S": [2.47, 2.47, 2.48, 2.48, 2.49, 2.49]}, "largest_move_of_a_host_atom_Å": 0.08, "the_cell's_moment_μB": 5, "moment_on_the_guest_μB": 4.52, "highest_filled_orbital": {"eV": -0.4, "percent_on_the_guest": 0}, "lowest_empty_orbital": {"eV": 1.63, "percent_on_the_guest": 10}}, "+1": {"nearest_atoms_Å": {"S": [2.49, 2.49, 2.49, 2.5, 2.5, 2.5]}, "largest_move_of_a_host_atom_Å": 0.1, "the_cell's_moment_μB": 6, "moment_on_the_guest_μB": 4.64, "highest_filled_orbital": {"eV": 1.18, "percent_on_the_guest": 11}, "lowest_empty_orbital": {"eV": 1.83, "percent_on_the_guest": 6}}}}}, "structure": {"host": {"relaxed_in": "r²SCAN+rVV10", "relaxed_by": "our DFT code", "cell": {"a": 3.17, "c": 12.494}, "sites": [["W", "2c", "1/3", "2/3", 0.25], ["S", "4f", "1/3", "2/3", 0.6249]], "starting_structure": "a measured one from the Crystallography Open Database"}, "defect_in_r²SCAN+rVV10": {"supercell_vectors_Å": [[9.511, 0.0, 0.0], [4.756, 8.237, 0.0], [0.0, 0.0, 12.494]], "the_16_nearest_atoms_from_the_guest_by_charge_Å": {"+2": [["S", 0.01, 1.83, -1.62], ["S", -0.01, -1.83, 1.62], ["S", -1.58, -0.94, -1.62], ["S", 1.58, 0.94, 1.62], ["S", 1.6, -0.94, -1.61], ["S", -1.61, 0.94, 1.62], ["W", -1.58, 0.91, -3.17], ["W", 1.58, -0.91, 3.18], ["W", 1.61, 0.91, -3.17], ["W", -1.61, -0.91, 3.18], ["W", 0.02, -1.85, -3.17], ["W", -0.02, 1.86, 3.18], ["S", 3.16, -1.82, 1.61], ["S", -3.16, 1.82, -1.61], ["S", 3.19, 1.82, -1.61], ["S", -3.19, -1.81, 1.61]], "+1": [["S", -1.57, -0.93, -1.62], ["S", -1.57, 0.95, 1.62], ["S", 1.58, 0.94, 1.62], ["S", 1.57, -0.94, -1.62], ["S", 0.01, -1.84, 1.61], ["S", 0.0, 1.85, -1.61], ["W", -1.59, -0.91, 3.16], ["W", 1.6, -0.92, 3.17], ["W", 1.6, 0.93, -3.17], ["W", -1.59, 0.93, -3.18], ["W", 0.01, -1.86, -3.2], ["W", 0.0, 1.87, 3.19], ["S", -3.16, -1.82, 1.59], ["S", 3.18, -1.82, 1.59], ["S", -3.17, 1.83, -1.6], ["S", 3.17, 1.83, -1.6]], "0": [["S", 1.73, -0.81, -1.04], ["S", -1.73, -0.84, -1.04], ["S", 0.02, 0.2, 2.2], ["S", 0.02, 2.01, -1.05], ["W", 0.0, 0.15, -2.63], ["S", 0.0, -3.52, -1.09], ["S", -1.56, -2.57, 2.12], ["S", 1.61, -2.57, 2.12], ["S", -3.14, 0.16, 2.12], ["S", 3.19, 0.17, 2.12], ["S", -3.17, 1.98, -1.09], ["S", 3.19, 1.97, -1.1], ["S", -1.56, 2.92, 2.12], ["S", 1.6, 2.91, 2.13], ["W", 1.58, -2.62, -2.66], ["W", -1.58, -2.63, -2.67]], "-1": [["S", 0.01, 0.0, -2.18], ["S", 0.02, 1.94, 1.02], ["S", -1.69, -0.97, 1.01], ["S", 1.7, -0.95, 1.01], ["W", 0.01, 0.0, 2.62], ["S", -3.15, -0.01, -2.13], ["S", -1.58, -2.73, -2.13], ["S", -1.57, 2.75, -2.13], ["S", -3.16, 1.84, 1.08], ["S", 0.01, -3.66, 1.08], ["S", 1.6, -2.74, -2.13], ["S", 3.17, 0.0, -2.13], ["S", 1.59, 2.74, -2.14], ["S", 3.19, 1.84, 1.09], ["W", -1.59, 2.75, 2.65], ["W", 1.58, -2.76, 2.65]]}}}, "notes": {"on all the methods": ["Charges from +3 to −3 were calculated, in a supercell of 54 atoms whose images lie 9.5 Å apart. There, at one mean-value k-point, away from Γ, VASP relaxed 107 defect structures with PBEsol, and then, with r²SCAN+rVV10, the best at each charge that the defect held. A relaxation stops, often at its first step in the second functional, once it is predicted to gain under 4 meV more in the first or 8 meV in the second (16 after its first step), and that gain is counted. One that runs out of steps may have up to 50 meV left. The size correction (after Kumagai and Oba) uses a static permittivity of 5.4 to 13.3 by axis. That correction takes the crystal as uniform, and served for the search's comparisons of sites, structures and spins in PBEsol and r²SCAN+rVV10, and for relaxation energies. For the formation energies and levels it was then replaced, in each functional and supercell, by a like correction for a Gaussian charge in a stack of dielectric slabs, one for each layer, with 0.8 Å of vacuum between them and the same overall permittivities. That includes a dipole across the nearest gap between layers, whose size was matched to the far atoms' potentials. None of the tests against measurements used the slabs. Of the structures in PBEsol, 52 began from random places, at charges of +2, +1, 0, −2 and −3, and two of these came to no usable end. Where PBEsol left other forms near the best there, the lowest few were relaxed in r²SCAN+rVV10 too. Last, seven in PBEsol began from the best structure of a nearby charge. That stage, with its finds carried to nearby charges, lowered the first supercell's own state by 0.14 eV at +1 and 0.08 eV at 0. Since the first supercell's size can decide between close structures, one more of them, at a charge of +1, was relaxed in r²SCAN+rVV10 in a larger one too. No clearly lower state came of that. After all that, one more structure was supplied, since other runs of ours suggested a lower state or a further stable charge. At −1 there was one that we had relaxed from HSE06's structure in a first pass. That one was relaxed in r²SCAN+rVV10 in the first supercell and, if it was sound there, in the larger one, which decides. That lowered r²SCAN+rVV10's own state by 0.80 eV at −1. No such find was supplied at other charges, whose changes in the larger supercell stay as they were.", "But for what was supplied, only its likeliest places and some random ones were calculated, so a lower one may have been missed.", "A guest that takes a host atom's site, and leaves that atom between the others, can count as this defect too, but the search often misses such forms. The values aren't compared with those of the two as separate defects, which may cost less.", "Only the nearest neighbours are listed, so longer bonds may be left out.", "Every value leaves out spin–orbit coupling, which in r²SCAN+rVV10 narrows the host's gap by 0.05 eV (4%).", "The host was relaxed with its symmetry kept. On a coarser k-mesh that both codes took, VASP's gap with the supercell's PAW files differs from our DFT code's in HSE06 by +0.033 eV (+2.1%), and in DD-RSH-CAM by +0.042 eV (+2.6%). The conduction-band bottom is set by our DFT code's gap, so depths below it from VASP's cells would change by as much against VASP's own.", "DD-RSH-CAM's share of exact exchange comes from the electronic permittivity in r²SCAN, and wasn't made self-consistent. Fitted to the screening in the random-phase approximation on r²SCAN's bands, its inverse range is 1.40 Å⁻¹.", "The search can still miss a lower structure. In 91 settled defects of a random sample, twelve further random starting structures at each charge that they held lowered the least energy at some Fermi level by over 0.1 eV in 11, in r²SCAN's first supercell. The median of those falls was 0.4 eV (17% of the gap), and the largest 1.9 eV. Counting unstable charges too, 27 of 424 states fell by over 0.1 eV. This record's values include no such further random structures.", "At a charge of +1 and 0, the stage with random starts replaced the search's earlier state, for a gain of under 0.5 eV. That earlier state may not have gone on to any larger supercell or hybrid, where it could be the lower. ", "To scale any error here, 0.1 eV is 6.3% of this crystal's gap in HSE06. The tests and other runs of ours that the methods' notes cite mostly used earlier builds of the programs."], "on r²SCAN+rVV10": ["Aligned by the mean electrostatic potential, HSE06's valence-band top lies 0.25 eV below r²SCAN+rVV10's, and its conduction-band bottom 0.19 eV above r²SCAN+rVV10's, whose gap is 1.15 eV with the supercell's settings. Unless it is said below, a deep level stays put while those edges move, so its depth changes by that edge's shift.", "With r²SCAN+rVV10, VASP also relaxed the states that are stable or nearly so in a larger supercell, of 114 atoms whose images lie 13.8 Å apart, and corrected them likewise. That changed their energies by +0.03 eV at +2, −0.01 eV at +1, +0.01 eV at 0, −0.07 eV at −1 and −0.08 eV at −2. In that cell they and the perfect crystal were last relaxed with four k-points in place of one, which by itself changed their energies by up to 0.01 eV. But at −2 the run with four can't be used, as it didn't finish, moved the far atoms too or brought one of the defect's levels into a band. So the energy there is less sure, and takes that change from the nearest charge that has its own. The results include those changes, while the structures and the relaxation that follows a capture are the first cell's. Any other charge takes the change of the nearest one that was repeated. Counting from the valence-band top, the first cell alone gave (+2/+1) at 0.97 eV; (+1/0) at 1.12 eV; (0/−1) at 1.48 eV.", "At a charge of +2, with five unpaired electrons and 91% of the atoms' spin on one Mn, it has 6 S at 2.45 Å. At a charge of +1, with four unpaired electrons and 91% of the atoms' spin on one Mn, it has 6 S at 2.45 Å. At a charge of 0, with three unpaired electrons and 86% of the atoms' spin on one Mn, it has 4 S at 2.17 to 2.27 Å and 1 W at 2.64 Å. At a charge of −1, with two unpaired electrons and 77% of the atoms' spin on one Mn, it has 4 S at 2.19 Å and 1 W at 2.62 Å.", "From its element at 0 K, whatever else that would form, it costs 0.96 eV less.", "At a charge of +1 the defect can capture a hole from the valence-band top, which frees 0.93 eV. The atoms then move, by 1.5 amu^½ Å in mass-weighted distance, and give 0.04 eV to phonons, so the emission peaks at 0.89 eV. They relax too little within the cell for the phonons' energy to be told from noise, but by a classical estimate the band is 0.10 eV wide at half its height at 300 K. As it came, that energy is 39 meV, for a Huang–Rhys factor of 0.9, which is only for information. The two states' parabolas cross 5.6 eV up, which is the classical barrier to capture without light. Any error in HSE06's gap passes into these energies. This isn't the light of a transition within Mn's own d or f shells, which wasn't calculated. With so little relaxation the barrier can't be told from noise either. In our tests of an earlier version of this method in GaN, emission peaks were 0.15 to 0.9 eV too low, or 4 to 26% of its gap.", "Each layer's mean position in its plane was held, since in a supercell one defect can make whole layers slide, as it couldn't in a large crystal. Where Mn has a partly filled d or f shell, its levels are less sure, since r²SCAN misplaces such a shell.", "With the Fermi level at the valence-band top, the formation energy is 8.60 eV at a charge of −3. By these runs that charge is never stable, and in a larger cell the defect may not keep it.", "At a charge of −2, where it isn't stable, the last carriers may be the band's own, which only so small a cell holds near the defect. The level (0/−1) lies inside r²SCAN's own conduction band, and would leave the gap if it moved with that edge to HSE06's. The charge +1 is stable by only 0.11 eV, which is within this method's error, so it may not be stable at all.", "The chemical potentials rest on energies at 0 K in r²SCAN+rVV10, by our DFT code, of the elements, the host and any competing phases, each relaxed within its symmetry and searched for lower magnetic states in small cells. Those phases were picked from lists of known and predicted crystals by earlier calculations and learned potentials' estimates, so one may have been missed. Unmeasured cells that seem to be only the host with a little of the guest weren't counted."], "on HSE06": ["Our DFT code then relaxed the perfect cell and nine of the defect's structures in HSE06, on the same lattice but without dispersion forces. The perfect cell's atoms moved by up to 0.01 Å, which gained 0.04 eV, and the defect's structures were given the same moves beforehand. The valence-band top and the gap of 1.59 eV are HSE06's by our DFT code for the crystal's own cell, whose atoms were relaxed likewise, but on a k-mesh and with its symmetry kept. That widened the gap by 0.01 eV.", "At each structure's end our DFT code searched for a lower electronic state, with the net spin free. The atoms were held in that search, so it can miss a state that is lower only once they have moved. At a charge of +1 the state that counts is that search's, with six unpaired electrons, and lies 0.16 eV below the state with four unpaired electrons from which the search began, which is part of its gain on relaxing. At a charge of −1 the state that counts is that search's, with two unpaired electrons, and lies 1.40 eV below the state with no net spin from which the search began, which is part of its gain on relaxing. At a charge of −3 the state that counts is that search's, with opposed moments and no net spin, and lies 0.63 eV below the state with no net spin from which the search began, which is part of its gain on relaxing.", "Last, this hybrid relaxed the defect straight from each supplied structure. At −1 that gave no clearly lower state that is counted.", "With r²SCAN+rVV10, VASP also relaxed the states that are stable or nearly so in a larger supercell, of 114 atoms whose images lie 13.8 Å apart, and corrected them likewise. That changed their energies by +0.03 eV at +2, −0.01 eV at +1, +0.01 eV at 0, −0.07 eV at −1 and −0.08 eV at −2. In that cell they and the perfect crystal were last relaxed with four k-points in place of one, which by itself changed their energies by up to 0.01 eV. But at −2 the run with four can't be used, as it didn't finish, moved the far atoms too or brought one of the defect's levels into a band. So the energy there is less sure, and takes that change from the nearest charge that has its own. HSE06 wasn't run in that cell, and its energies at those charges are given the same changes. Any other charge takes the change of the nearest one that was repeated.", "As the Fermi level rises through the gap, the defect's charge goes from +2 to +1, then 0. (+2/+1) lies 1.00 eV above the valence-band top and 0.59 eV below the conduction-band bottom. (+1/0) lies 1.56 eV above the valence-band top and 0.03 eV below the conduction-band bottom. No negative state was found to be stable in the gap (though the crossing (0/−1) lies only 0.02 eV inside the conduction band).", "Counting from the valence-band top, the study from r²SCAN+rVV10's energies, in HSE06's gap of 1.58 eV on r²SCAN's structure, has (+2/+1) at 0.93 eV; (+1/0) at 1.14 eV; (0/−1) at 1.41 eV.", "At a charge of +2, with five unpaired electrons and 88% of the atoms' spin on one Mn, it has 6 S at 2.48 Å. At a charge of +1, with six unpaired electrons and 75% of the atoms' spin on one Mn, it has 6 S at 2.48 Å. At a charge of 0, with three unpaired electrons and 81% of the atoms' spin on one Mn, it has 4 S at 2.22 to 2.33 Å and 1 W at 2.67 Å.", "The defect's own relaxation in HSE06 gained 0.02 eV at +2, 0.18 eV at +1, 0.04 eV at 0, 1.41 eV at −1, 0.15 eV at −2 and 0.64 eV at −3. At a charge of +1 a carrier has a wide orbital, which in so small a cell gains up to 0.13 eV too much by exchange with itself, so it may be bound that much less.", "The following capture's numbers are only for information, and aren't settled, since a carrier has a wide orbital, which so small a cell confines. At a charge of +1 the defect can capture a hole from the valence-band top, which frees 1.00 eV. The atoms then move, by 1.6 amu^½ Å in mass-weighted distance, and give 0.02 eV to phonons, so the emission peaks at 0.98 eV. They relax too little within the cell for the phonons' energy to be told from noise, but by a classical estimate the band is 0.07 eV wide at half its height at 300 K. As it came, that energy is 41 meV, for a Huang–Rhys factor of 0.5, which is only for information. The two states' parabolas cross 12.3 eV up, which is the classical barrier to capture without light. Any error in HSE06's gap passes into these energies.", "Each layer's mean position in its plane was held, since in a supercell one defect can make whole layers slide, as it couldn't in a large crystal. Where Mn has a partly filled d or f shell, its levels are less sure, since its starting structures and spins come mostly from semilocal functionals, and a hybrid too can misplace such a shell."], "on DD-RSH-CAM": ["Our DFT code then relaxed the perfect cell and nine of the defect's structures in DD-RSH-CAM, on the same lattice but without dispersion forces. The perfect cell's atoms moved by up to 0.01 Å, which gained 0.03 eV, and the defect's structures were given the same moves beforehand. The valence-band top and the gap of 1.62 eV are DD-RSH-CAM's by our DFT code for the crystal's own cell, whose atoms were relaxed likewise, but on a k-mesh and with its symmetry kept. That widened the gap by 0.01 eV. DD-RSH-CAM's share of exact exchange falls from 100% at short range to 9% at long range, which is the inverse of the crystal's electronic permittivity, and is half way between at 0.3 Å. Where a band edge is made of d levels whose shell isn't full, DD-RSH-CAM's gap can be far too wide: by 1 to 3 eV in the monoxides from MnO to NiO (Liu et al., 2020, J. Phys.: Condens. Matter 32, 015502). In our tests it is 0.7 eV too wide in TiO₂, whose shell is empty, and in LiCoO₂, whose cobalt has no moment, it is 6.5 eV where HSE06 gives 4.2.", "At each structure's end our DFT code searched for a lower electronic state, with the net spin free. The atoms were held in that search, so it can miss a state that is lower only once they have moved. At a charge of +1 the state that counts is that search's, with six unpaired electrons, and lies 0.19 eV below the state with four unpaired electrons from which the search began, which is part of its gain on relaxing. At a charge of −1 the state that counts is that search's, with two unpaired electrons, and lies 3.03 eV below the state with no net spin from which the search began, which is part of its gain on relaxing. At a charge of −3 the state that counts is that search's, with opposed moments and no net spin, and lies 2.57 eV below the state with no net spin from which the search began, which is part of its gain on relaxing.", "Last, this hybrid relaxed the defect straight from each supplied structure. At −1 that came to no usable end.", "With r²SCAN+rVV10, VASP also relaxed the states that are stable or nearly so in a larger supercell, of 114 atoms whose images lie 13.8 Å apart, and corrected them likewise. That changed their energies by +0.03 eV at +2, −0.01 eV at +1, +0.01 eV at 0, −0.07 eV at −1 and −0.08 eV at −2. In that cell they and the perfect crystal were last relaxed with four k-points in place of one, which by itself changed their energies by up to 0.01 eV. But at −2 the run with four can't be used, as it didn't finish, moved the far atoms too or brought one of the defect's levels into a band. So the energy there is less sure, and takes that change from the nearest charge that has its own. DD-RSH-CAM wasn't run in that cell, and its energies at those charges are given the same changes. Any other charge takes the change of the nearest one that was repeated.", "As the Fermi level rises through the gap, the defect's charge goes from +2 to +1, then 0. (+2/+1) lies 0.97 eV above the valence-band top and 0.65 eV below the conduction-band bottom. (+1/0) isn't settled: at a charge of 0, a further electron may well be held like the one before it, but this method can't show by how much. It isn't known whether the defect can turn negative.", "Counting from the valence-band top, the study from r²SCAN+rVV10's energies, in HSE06's gap of 1.6 eV, has (+2/+1) at 0.93 eV; (+1/0) at 1.14 eV; (0/−1) at 1.41 eV. That puts (+2/+1) 0.65 eV, (+1/0) 0.44 eV and (0/−1) 0.17 eV below HSE06's conduction-band bottom.", "At a charge of +2, with five unpaired electrons and 91% of the atoms' spin on one Mn, it has 6 S at 2.48 Å. At a charge of +1, with six unpaired electrons and 77% of the atoms' spin on one Mn, it has 6 S at 2.50 Å.", "The defect's own relaxation in DD-RSH-CAM gained 0.04 eV at +2, 0.27 eV at +1, 0.24 eV at 0, 3.22 eV at −1, 0.72 eV at −2 and 2.60 eV at −3.", "At a charge of +1 the defect can capture a hole from the valence-band top, which frees 0.97 eV. The atoms then move, by 2.3 amu^½ Å in mass-weighted distance, and give 0.01 eV to phonons, so the emission peaks at 0.96 eV. They relax too little within the cell for the phonons' energy to be told from noise, but by a classical estimate the band is 0.06 eV wide at half its height at 300 K. As it came, that energy is 39 meV, for a Huang–Rhys factor of 0.3, which is only for information. The two states' parabolas cross 19.1 eV up, which is the classical barrier to capture without light. Any error in DD-RSH-CAM's gap passes into these energies. This isn't the light of a transition within Mn's own d or f shells, which wasn't calculated. With so little relaxation the barrier can't be told from noise either. This hybrid's light, as it's calculated here, wasn't checked against measurement. This capture's relaxation rests on one k-point in the first supercell, and has no usable check on more. ", "Each layer's mean position in its plane was held, since in a supercell one defect can make whole layers slide, as it couldn't in a large crystal. Where Mn has a partly filled d or f shell, its levels are less sure, since its starting structures and spins come mostly from semilocal functionals, and a hybrid too can misplace such a shell.", "These further numbers aren't settled. By DD-RSH-CAM's own states, at +2, +1, 0, −1, −2 and −3, (+1/0) lies 0.52 eV inside the conduction band."]}, "run_times": ["HSE06 single point, with a search for lower states, in our DFT code (54 atoms): 15 s on one H200.", "HSE06 relaxation, with a search for lower states, in our DFT code (54 atoms): 11 s on one H200.", "HSE06 band edges of the host in our DFT code, 2 runs (6 atoms): 8 to 13 s each on 16 vCPUs (Intel Xeon).", "HSE06 relaxation of the host's own cell in our DFT code (6 atoms): 15 s on 8 vCPUs (AMD EPYC).", "HSE06 relaxation, with a search for lower states, in our DFT code, 9 runs (55 atoms): 427 to 2,558 s each on 8 vCPUs (AMD EPYC, Intel Xeon).", "DD-RSH-CAM single point, with a search for lower states, in our DFT code (54 atoms): 31 s on one H200.", "DD-RSH-CAM relaxation, with a search for lower states, in our DFT code (54 atoms): 13 s on one H200.", "DD-RSH-CAM band edges of the host in our DFT code, 2 runs (6 atoms): 8 to 11 s each on 16 vCPUs (Intel Xeon).", "DD-RSH-CAM relaxation of the host's own cell in our DFT code (6 atoms): 13 s on 8 vCPUs (AMD EPYC).", "DD-RSH-CAM relaxation, with a search for lower states, in our DFT code, 10 runs (54 to 55 atoms): 471 to 3,628 s each on 8 vCPUs (AMD EPYC, Intel Xeon).", "HSE06 single point, with a search for lower states, in our DFT code (55 atoms): 716 s on 8 vCPUs (Intel Xeon).", "DD-RSH-CAM single point, with a search for lower states, in our DFT code (55 atoms): 760 s on 8 vCPUs (Intel Xeon).", "HSE06 single point of a reference in our DFT code (29 atoms): 716 s on 8 vCPUs (AMD EPYC).", "r²SCAN+rVV10 single point, with a search for lower states, in our DFT code, 5 runs (54 to 55 atoms): 53 to 261 s each on 8 vCPUs (AMD EPYC, Intel Xeon).", "r²SCAN+rVV10 single point of a reference in our DFT code (29 atoms): 79 s on 8 vCPUs (AMD EPYC)."]}